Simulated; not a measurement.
{"series": "Guests making the same hops into vacancies of amorphous Ru₄₆W₂₈N₂₆, in which only the guest changes", "guest": "Ti", "host": "amorphous Ru₄₆W₂₈N₂₆", "what": "One Ti atom on a site of Ru or W, hopping into a vacancy of that site's element beside it. A real glass needn't diffuse by vacancies, which can close up, above all when it's warm.", "method": "Plane-wave PAW DFT in our DFT code, in neutral cells at the host's own lattice, with a Gaussian smearing of 0.1 eV and no vibrational terms. r²SCAN relaxed the atoms to about 0.025 eV/Å, and ran climbing-image elastic bands to 0.06, at the one k-point (¼, ¼, ¼) and without the program's default test that a top has only one unstable direction. Its energies are single points with a search for lower electronic states, on a shifted 2×2×2 mesh, with a smooth cutoff centred on 510 eV, and are extrapolated to no smearing. PBEsol and RPBE have the same structures, scaled to the host's volume in that functional, with no relaxation or search of their own, so a very low barrier can come out negative. They start from r²SCAN's state, or for a foreign guest from V to Ni afresh, with a moment on it.", "search": "The learned potential PET-MAD-S 1.6 tried 24 random vacancies, each with up to three of its nearest like atoms. 22 stayed open at both ends of a hop with a barrier, and each took its easiest such hop. r²SCAN ran 12 of them for the host's own atom, and these are among those that it confirmed. So they aren't a fair sample of all its sites, and probably favour that atom over a guest. A guest starts from that atom's band. The potential also relaxed three bowed paths for it, and r²SCAN ran the lowest that went another way, if that was about as low. Other neighbours' hops, and the vacancy's way back round the guest, weren't tried.", "definitions": "The substitution energy is that of exchanging a host atom for the guest, with both elements as reservoirs. It and the binding count from any lower state to which the host relaxed once its atom was put back (host_settled_by_eV). A vacancy's formation energy is against its own element too. The binding is positive where the guest makes the vacancy cheaper to form. The barrier is the path's top over its start. The activation over the host's own atom is the guest's barrier, less that atom's on the same hop and less the binding. An element's reference is its crystal, relaxed in each functional: hexagonal close-packed Ti; hexagonal close-packed Ru; body-centred cubic W. A rate is (kT/h) exp(−barrier/kT), with that prefactor assumed, for a guest that is already at the start. It ignores the hop back, and so is no rate of diffusion. Neighbours lie within 0.45 Å of the sum of the two covalent radii. Charges and volumes are Bader's, and are null where the program warned of unstable basins at or beside the guest, and for Be, whose charges proved erratic. Moments are Hirshfeld's, and in a host that is otherwise no magnet a small one on the cell alone may be an artefact. atoms_near lists those within 3.6 Å of the guest, by their x, y and z from it in Å. band is at the one k-point, and gives each image's distance of the guest from its start in Å, and its energy in eV. Of the other bands, an unfinished one was usually stopped as too high, so its top is no saddle, and one to no well ends under 0.05 eV below its top. band's_warnings are the program's own codes. estimated_change_at_a_relaxed_volume_eV comes from the pressures and the bulk modulus, and isn't included in any value.", "lab_check": "This sort of host hasn't been checked. In metallic glasses, changes between guests in the main method's mean activation over the host's own atom missed those in measured activation energies of diffusion by 105% of their size.", "known_errors": "Sites differ, and one guest's barriers in one host scatter by a median 60% of their mean. A missed path leaves a barrier too high. Twice as many bowed paths from another seed moved 48 barriers by a mean of 0.000 eV (0.0% of their mean size). Going from the one k-point to the mesh moved 1309 barriers of voids and vacancies by a mean of 0.05 eV (5% of their mean size), and a 3×3×3 mesh then moved 16 voids' barriers by a mean of 0.02 eV (1% of their mean size). VASP's r²SCAN, on the same structures, differed from 23 barriers by a mean of 0.005 eV (0.5% of their mean size). The test of a top's order left 13 voids' barriers unchanged, 12 of them in metallic glasses. Three more, in trial cells of nitrides, gave no comparison, as the repeat found a lower start. No larger cell was tried.", "the_host": {"cells": "3 periodic cells with no surface, chosen from four or five for a low energy and no strong Bragg peak, though so small a cell can be partly ordered or demixed. Learned potentials quenched them from the melt (NEP89, under 1 GPa, at about 9 and 30 K/ps; PET-MAD-S 1.6 at about 200 K/ps), with springs to keep hot anions from pairing. The learned PET-MAD-S 1.6 annealed each briefly and kept whichever of 400 or more local disturbances, swaps of unlike atoms among them, lowered it, and r²SCAN relaxed it to about zero stress. Such a glass can still settle further, and a deposited film can be more porous, less pure or crystalline.", "atoms_in_a_cell": {"N": 28, "Ru": 50, "W": 30}, "in_r²SCAN_without_spin": {"density_g_cm3": 13.04, "one_cell's_rough_bulk_modulus_GPa": 260, "states_at_the_Fermi_level_per_eV_and_atom": 0.58, "mean_Bader_charges_e": {"N": -1.32, "Ru": -0.07, "W": 1.34}}}, "over_the_hops": {"on_Ru_sites": {"substitution_energy_eV": {"count": 2, "mean": {"r²SCAN": -2.08, "PBEsol": -1.97, "RPBE": -1.91}, "r²SCAN's_range": [-2.57, -1.6], "r²SCAN's_standard_error": 0.48, "methods'_agreement_beyond_0.05_eV": {"on_each_member's_sign": {"agree": 2, "disagree": 0}, "on_each_pair's_order": {"agree": 1, "disagree": 0}}}, "activation_over_the_host's_own_atom_eV": {"count": 2, "mean": {"r²SCAN": -1.06, "PBEsol": -1.09, "RPBE": -0.99}, "r²SCAN's_range": [-1.33, -0.78], "r²SCAN's_standard_error": 0.28, "methods'_agreement_beyond_0.05_eV": {"on_each_member's_sign": {"agree": 2, "disagree": 0}, "on_each_pair's_order": {"agree": 1, "disagree": 0}}}}, "on_W_sites": {"substitution_energy_eV": {"count": 2, "mean": {"r²SCAN": -2.07, "PBEsol": -1.86, "RPBE": -1.85}, "r²SCAN's_range": [-2.32, -1.82], "r²SCAN's_standard_error": 0.25, "methods'_agreement_beyond_0.05_eV": {"on_each_member's_sign": {"agree": 2, "disagree": 0}, "on_each_pair's_order": {"agree": 1, "disagree": 0}}}, "activation_over_the_host's_own_atom_eV": {"count": 2, "mean": {"r²SCAN": -0.48, "PBEsol": -0.42, "RPBE": -0.45}, "r²SCAN's_range": [-0.49, -0.47], "r²SCAN's_standard_error": 0.01, "methods'_agreement_beyond_0.05_eV": {"on_each_member's_sign": {"agree": 2, "disagree": 0}, "on_each_pair's_order": {"agree": 0, "disagree": 0, "too_close_to_tell": 1}}}}}, "hops": [{"hop": 1, "cell": 1, "between_sites_of": "W", "substitution_energy_eV": {"r²SCAN": -1.82, "PBEsol": -1.61, "RPBE": -1.61}, "activation_over_the_host's_own_atom_eV": {"r²SCAN": -0.49, "PBEsol": -0.47, "RPBE": -0.49}, "barrier_of_the_host's_own_atom_eV": {"r²SCAN": 1.16, "PBEsol": 1.02, "RPBE": 1.23}, "vacancy's_formation_energy_with_no_guest_eV": {"PBEsol": 1.94, "RPBE": 1.07}, "in_r²SCAN": {"with_no_vacancy": {"distance_from_the_site_Å": 0.1, "neighbours": {"N": {"count": 2, "shortest_Å": 1.95, "mean_Å": 1.99}, "Ru": {"count": 8, "shortest_Å": 2.66, "mean_Å": 2.91}, "W": {"count": 4, "shortest_Å": 2.83, "mean_Å": 3.23}}, "charge_e": 1.66, "volume_Å³": 9.1, "moment_μB": 0.0}, "at_the_start": {"neighbours": {"N": {"count": 2, "shortest_Å": 1.91, "mean_Å": 1.92}, "Ru": {"count": 7, "shortest_Å": 2.66, "mean_Å": 2.88}, "W": {"count": 3, "shortest_Å": 2.78, "mean_Å": 3.17}}, "charge_e": 1.66, "volume_Å³": 9.4, "moment_μB": 0.0}, "at_the_top": {"neighbours": {"N": {"count": 3, "shortest_Å": 1.89, "mean_Å": 2.14}, "Ru": {"count": 5, "shortest_Å": 2.71, "mean_Å": 2.95}, "W": {"count": 3, "shortest_Å": 2.81, "mean_Å": 2.89}}, "charge_e": 1.69, "volume_Å³": 9.4, "moment_μB": 0.0, "atoms_near": "N 1.51 -1.13 0.17; N 0.36 1.50 1.11; N 1.33 1.15 -1.95; Ru 0.45 -2.66 -0.26; Ru -1.71 1.61 -1.46; W -1.29 -1.16 -2.21; Ru -2.91 -0.04 0.20; W -1.52 1.72 1.80; W 0.59 2.85 -0.39; Ru -1.98 -2.34 0.41; N 0.28 -2.21 -2.21; Ru 2.06 -1.76 1.88"}, "moving_most_across_the_top": "the guest", "at_the_end": {"neighbours": {"N": {"count": 5, "shortest_Å": 1.92, "mean_Å": 2.11}, "Ru": {"count": 2, "shortest_Å": 2.82, "mean_Å": 3.0}, "W": {"count": 5, "shortest_Å": 2.86, "mean_Å": 3.14}}, "charge_e": 1.86, "volume_Å³": 9.1, "moment_μB": 0.0}, "jump_Å": 2.91, "neighbours_left_behind": 7, "other_atoms_that_moved_over_1_Å": [], "band": [[0.0, 0.0], [0.3, 0.18], [0.9, 0.69], [1.5, 0.46], [1.8, 0.42], [2.0, 0.3], [2.4, 0.09], [2.5, 0.02], [2.9, -0.05], [2.9, -0.17]], "moved_with_spin": false, "rise_in_the_cell's_pressure_from_start_to_top_GPa": -0.47, "estimated_change_at_a_relaxed_volume_eV": {"barrier": -0.01}}}, {"hop": 2, "cell": 1, "between_sites_of": "W", "substitution_energy_eV": {"r²SCAN": -2.32, "PBEsol": -2.11, "RPBE": -2.08}, "activation_over_the_host's_own_atom_eV": {"r²SCAN": -0.47, "PBEsol": -0.37, "RPBE": -0.42}, "barrier_of_the_host's_own_atom_eV": {"r²SCAN": 1.44, "RPBE": 1.39}, "in_r²SCAN": {"with_no_vacancy": {"distance_from_the_site_Å": 0.1, "neighbours": {"N": {"count": 3, "shortest_Å": 2.01, "mean_Å": 2.06}, "Ru": {"count": 8, "shortest_Å": 2.65, "mean_Å": 2.94}, "W": {"count": 4, "shortest_Å": 2.84, "mean_Å": 2.99}}, "charge_e": 1.69, "volume_Å³": 8.6, "moment_μB": 0.0}, "at_the_start": {"neighbours": {"N": {"count": 3, "shortest_Å": 1.89, "mean_Å": 1.96}, "Ru": {"count": 7, "shortest_Å": 2.71, "mean_Å": 2.99}, "W": {"count": 3, "shortest_Å": 3.02, "mean_Å": 3.12}}, "charge_e": 1.8, "volume_Å³": 8.7, "moment_μB": 0.0}, "at_the_top": {"neighbours": {"N": {"count": 3, "shortest_Å": 1.84, "mean_Å": 1.89}, "Ru": {"count": 6, "shortest_Å": 2.8, "mean_Å": 3.12}, "W": {"count": 3, "shortest_Å": 3.15, "mean_Å": 3.21}}, "charge_e": 1.84, "volume_Å³": 9.5, "moment_μB": 0.0}, "moving_most_across_the_top": "the guest", "at_the_end": {"neighbours": {"N": {"count": 4, "shortest_Å": 1.91, "mean_Å": 1.98}, "Ru": {"count": 6, "shortest_Å": 2.87, "mean_Å": 3.14}, "W": {"count": 5, "shortest_Å": 3.09, "mean_Å": 3.4}}, "charge_e": 1.94, "volume_Å³": 8.4, "moment_μB": 0.0}, "jump_Å": 2.0, "neighbours_left_behind": 6, "other_atoms_that_moved_over_1_Å": [], "band": [[0.0, 0.0], [0.1, 0.03], [0.3, 0.24], [0.5, 0.47], [0.8, 0.64], [1.1, 0.49], [1.4, 0.12], [1.6, -0.27], [1.9, -0.64], [2.0, -0.75], [2.0, -0.77]], "moved_with_spin": false, "rise_in_the_cell's_pressure_from_start_to_top_GPa": 0.7, "estimated_change_at_a_relaxed_volume_eV": {"barrier": 0.01}}}, {"hop": 3, "cell": 2, "between_sites_of": "Ru", "substitution_energy_eV": {"r²SCAN": -1.6, "PBEsol": -1.47, "RPBE": -1.45}, "activation_over_the_host's_own_atom_eV": {"r²SCAN": -1.33, "PBEsol": -1.39, "RPBE": -1.33}, "barrier_of_the_host's_own_atom_eV": {"r²SCAN": 1.18, "PBEsol": 1.12, "RPBE": 1.26}, "vacancy's_formation_energy_with_no_guest_eV": {"r²SCAN": 0.17, "PBEsol": 0.48, "RPBE": 0.08}, "in_r²SCAN": {"with_no_vacancy": {"distance_from_the_site_Å": 0.2, "neighbours": {"N": {"count": 1, "shortest_Å": 1.96, "mean_Å": 1.96}, "Ru": {"count": 8, "shortest_Å": 2.51, "mean_Å": 2.8}, "W": {"count": 4, "shortest_Å": 2.81, "mean_Å": 3.05}}, "charge_e": 1.49, "volume_Å³": 8.9, "moment_μB": 0.0}, "at_the_start": {"neighbours": {"N": {"count": 1, "shortest_Å": 1.92, "mean_Å": 1.92}, "Ru": {"count": 8, "shortest_Å": 2.57, "mean_Å": 2.93}, "W": {"count": 5, "shortest_Å": 2.79, "mean_Å": 3.18}}, "charge_e": 1.54, "volume_Å³": 10.0, "moment_μB": 0.0}, "at_the_top": {"neighbours": {"N": {"count": 1, "shortest_Å": 1.9, "mean_Å": 1.9}, "Ru": {"count": 5, "shortest_Å": 2.47, "mean_Å": 2.74}, "W": {"count": 5, "shortest_Å": 3.12, "mean_Å": 3.3}}, "charge_e": 1.57, "volume_Å³": 10.5, "moment_μB": 0.0, "atoms_near": "N -1.90 -0.02 0.07; Ru 2.15 -0.89 0.85; Ru 0.05 -2.34 1.46; Ru -1.88 2.07 -0.14; Ru 2.42 0.86 -1.17; Ru 1.05 -2.41 -1.06; N -1.09 -0.62 -2.60; W 2.03 1.70 1.65; W -2.76 0.24 -1.71; W 0.48 3.05 -1.04; W -2.34 -1.43 2.06; W 0.50 -0.84 3.32; Ru -2.01 1.63 2.38; Ru -0.17 3.27 1.46; N 2.02 0.17 -2.96; N 2.42 2.65 -0.18"}, "moving_most_across_the_top": "the guest", "at_the_end": {"neighbours": {"N": {"count": 3, "shortest_Å": 1.96, "mean_Å": 2.22}, "Ru": {"count": 7, "shortest_Å": 2.65, "mean_Å": 3.0}, "W": {"count": 3, "shortest_Å": 2.92, "mean_Å": 3.02}}, "charge_e": 1.66, "volume_Å³": 9.6, "moment_μB": 0.0}, "jump_Å": 1.7, "neighbours_left_behind": 6, "other_atoms_that_moved_over_1_Å": [], "band": [[0.0, 0.0], [0.3, 0.07], [0.6, 0.19], [0.8, 0.21], [1.2, 0.1], [1.5, -0.07], [1.7, -0.12]], "moved_with_spin": false, "rise_in_the_cell's_pressure_from_start_to_top_GPa": -0.45, "estimated_change_at_a_relaxed_volume_eV": {"barrier": -0.01}}}, {"hop": 4, "cell": 3, "between_sites_of": "Ru", "doubts": ["Some of these results are doubtful; see the notes after them."], "substitution_energy_eV": {"r²SCAN": -2.57, "PBEsol": -2.48, "RPBE": -2.37}, "barrier_of_the_host's_own_atom_eV": {"r²SCAN": 0.61, "PBEsol": 0.64, "RPBE": 0.46}, "in_r²SCAN": {"with_no_vacancy": {"distance_from_the_site_Å": 0.2, "neighbours": {"N": {"count": 2, "shortest_Å": 1.98, "mean_Å": 2.12}, "Ru": {"count": 6, "shortest_Å": 2.53, "mean_Å": 2.78}, "W": {"count": 5, "shortest_Å": 2.76, "mean_Å": 3.04}}, "charge_e": 1.54, "volume_Å³": 8.9, "moment_μB": 0.0}, "at_the_start": {"neighbours": {"N": {"count": 2, "shortest_Å": 1.99, "mean_Å": 2.07}, "Ru": {"count": 5, "shortest_Å": 2.5, "mean_Å": 2.83}, "W": {"count": 5, "shortest_Å": 2.71, "mean_Å": 3.06}}, "charge_e": 1.54, "volume_Å³": 9.5, "moment_μB": 0.0}, "at_the_top": {"neighbours": {"N": {"count": 2, "shortest_Å": 2.0, "mean_Å": 2.07}, "Ru": {"count": 5, "shortest_Å": 2.5, "mean_Å": 2.85}, "W": {"count": 5, "shortest_Å": 2.72, "mean_Å": 3.06}}, "charge_e": 1.55, "volume_Å³": 9.5, "moment_μB": 0.0}, "moving_most_across_the_top": "N, 2.9 Å from the guest", "at_the_end": {"neighbours": {"N": {"count": 1, "shortest_Å": 2.04, "mean_Å": 2.04}, "Ru": {"count": 6, "shortest_Å": 2.53, "mean_Å": 2.74}, "W": {"count": 6, "shortest_Å": 2.87, "mean_Å": 3.12}}, "charge_e": 1.51, "volume_Å³": 9.6, "moment_μB": 0.0}, "jump_Å": 2.13, "neighbours_left_behind": 7, "other_atoms_that_moved_over_1_Å": ["N 1.1", "N 1.0"], "band": [[0.0, 0.0], [0.0, 0.14], [0.1, -0.4], [0.1, -0.7], [0.7, -0.2], [1.8, -0.54], [2.1, -1.07]], "moved_with_spin": false, "rise_in_the_cell's_pressure_from_start_to_top_GPa": 0.02, "estimated_change_at_a_relaxed_volume_eV": {"barrier": 0.0}}, "notes_on_the_results": {"doubts": ["The motion across the top is chiefly that of other atoms, so the barrier of the hopping atom's own step may differ.", "At the end, a host atom lies over 1 Å from its place in the hop of the host's own atom."]}}], "run_times": ["r²SCAN relaxations and elastic bands in our DFT code, for a hop into a vacancy, 3 runs (107 atoms): 35 to 79 s each on one H200.", "searches for lower electronic states, and single points in r²SCAN, PBEsol and RPBE, in our DFT code, 6 runs (107 to 108 atoms): 39 to 167 s each on one H200.", "a search for paths on the learned potential PET-MAD-S 1.6, 4 runs (107 atoms): 359 to 905 s each on 4 vCPUs (AMD EPYC, Intel Xeon).", "r²SCAN relaxations and elastic bands in our DFT code, for a hop into a vacancy, 5 runs (107 atoms): 30 to 60 s each on one H100.", "searches for lower electronic states, and single points in r²SCAN, PBEsol and RPBE, in our DFT code, 9 runs (107 to 108 atoms): 41 to 146 s each on one H100.", "r²SCAN relaxations in our DFT code, of a guest on the host's site, 4 runs (108 atoms): 147 to 288 s each on 8 vCPUs (AMD EPYC, AMD EPYC 9755, Intel Xeon).", "r²SCAN relaxation of an element's crystal in our DFT code, 3 runs (1 to 2 atoms): 9 to 12 s each on 8 vCPUs (AMD EPYC).", "PBEsol relaxation of an element's crystal in our DFT code, 3 runs (1 to 2 atoms): 7 to 9 s each on 8 vCPUs (AMD EPYC).", "RPBE relaxation of an element's crystal in our DFT code, 3 runs (1 to 2 atoms): 8 s each on 8 vCPUs (AMD EPYC)."]}